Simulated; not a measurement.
{"formula": "CdSiSb2", "space_group": "I-42d", "property": "Raman spectrum", "method": {"name": "harmonic modes at Γ, from force constants by displacements in r²SCAN+rVV10, and Born charges and Raman tensors by perturbation theory in r²SCAN, with Placzek's formula for a powder's areas at 532 nm and 300 K, off resonance", "program": "The DFT code, with our own scripts for the modes, their symmetries and their areas", "known_error": "In our tests on 40 insulators, half of 110 measured Raman lines were met within 1.4%, and nine in ten within 7%."}, "notes": ["Strongest means of largest area. Widths aren't calculated, and a narrow line may stand taller.", "Only a few kinds of bond are examined in naming a mode's motion, so it may also stretch others.", "Polar modes are given at their transverse frequencies, with only the Raman area that is scattered within about 15 cm⁻¹ of those. Their longitudinal and oblique waves scatter at other frequencies, and are left out of the lines, the total and the shares.", "Stability away from Γ wasn't calculated.", "The values leave out spin–orbit coupling.", "The remaining notes are on the crystal's structure and ground state.", "Without spin–orbit coupling, a narrow gap in r²SCAN+rVV10 of a compound of Sb, Te, Hg or Tl can be too wide as well as too narrow.", "With spin–orbit coupling a gap in r²SCAN+rVV10 is usually too narrow, so it needn't be nearer the real one than the gap without."], "caution": "Some of these results are doubtful; see the notes after them.", "values": {"lines_allowed_by_symmetry": 13, "strongest_line_cm-1": null, "strongest_line_percent_of_area": null, "strongest_line_efficiency_1e-9_per_cm_per_sr": null, "total_efficiency_1e-9_per_cm_per_sr": null, "lines": [{"frequency_cm-1": 37, "symmetry": "E", "area_percent_of_strongest": null, "kinetic_energy_and_motion": "Cd 51%, Sb 48%"}, {"frequency_cm-1": 66, "symmetry": "B2", "area_percent_of_strongest": null, "kinetic_energy_and_motion": "Sb 51%, Cd 37%"}, {"frequency_cm-1": 66, "symmetry": "B1", "area_percent_of_strongest": null, "kinetic_energy_and_motion": "Cd 66%, Sb 31%"}, {"frequency_cm-1": 81, "symmetry": "E", "area_percent_of_strongest": null, "kinetic_energy_and_motion": "Sb 72%, Cd 16%"}, {"frequency_cm-1": 141, "symmetry": "A1", "area_percent_of_strongest": null, "kinetic_energy_and_motion": "Sb 100%"}, {"frequency_cm-1": 145, "symmetry": "E", "area_percent_of_strongest": null, "kinetic_energy_and_motion": "Cd 59%, Sb 37%"}, {"frequency_cm-1": 163, "symmetry": "B1", "area_percent_of_strongest": null, "kinetic_energy_and_motion": "Sb 64%, Cd 34%"}, {"frequency_cm-1": 164, "symmetry": "E", "area_percent_of_strongest": null, "kinetic_energy_and_motion": "Sb 55%, Cd 45%"}, {"frequency_cm-1": 165, "symmetry": "B2", "area_percent_of_strongest": null, "kinetic_energy_and_motion": "Sb 66%, Cd 33%"}, {"frequency_cm-1": 320, "symmetry": "B2", "area_percent_of_strongest": null, "kinetic_energy_and_motion": "Si 81%, Sb 19%; stretches Si–Sb"}, {"frequency_cm-1": 324, "symmetry": "E", "area_percent_of_strongest": null, "kinetic_energy_and_motion": "Si 89%; stretches Si–Sb"}, {"frequency_cm-1": 336, "symmetry": "B1", "area_percent_of_strongest": null, "kinetic_energy_and_motion": "Si 95%; stretches Si–Sb"}, {"frequency_cm-1": 338, "symmetry": "E", "area_percent_of_strongest": null, "kinetic_energy_and_motion": "Si 86%; stretches Si–Sb"}], "optical_modes_by_where_symmetry_allows_them": {"Raman": "A1 + 3B1", "Raman and infrared": "3B2 + 6E", "neither Raman nor infrared": "2A2"}, "mean_electronic_permittivity": 14.59}, "structure": {"cell": {"a": 6.318, "c": 11.984}, "sites": [["Cd", "4a", 0, 0, 0], ["Si", "4b", 0, 0, 0.5], ["Sb", "8d", 0.2788, 0.25, 0.125]], "relaxed_in": "r²SCAN+rVV10", "starting_structure": "a calculated one from the Alexandria database"}, "ground_state": {"method": "r²SCAN+rVV10", "program": "dft", "energy_above_hull_meV_per_atom": 79, "magnetic_order": "none"}, "notes_on_the_results": {"notes": ["In r²SCAN+rVV10 the least direct gap is only 0.65 eV, under our limit of 0.7 eV, below which a response of third order depends strongly on the gap, and may not be converged. So the lines' areas are unsettled, and nothing that rests on them counts as a value.", "Its lines under 50 cm⁻¹ aren't counted among the strongest, in the shares or in the efficiencies. They lie close to the laser's own line, and their areas go nearly as the inverse square of an unsure frequency. As calculated, and in percent of the strongest line above 50 cm⁻¹, the area is 7 at 37 cm⁻¹.", "By the unsettled areas, the line of largest area above 50 cm⁻¹, at 81 cm⁻¹ and of symmetry E, has an efficiency of 7618 × 10⁻⁹ per cm and steradian, and 24% of the area of all the transverse lines above 50 cm⁻¹. Together, they have 31583 × 10⁻⁹ per cm and steradian.", "The line at 320 cm⁻¹ is 85% as strong as the strongest, so a small error could make them change places.", "With a least direct gap of only 0.65 eV in r²SCAN+rVV10, the Raman strengths are rough, and in our test a gap of 1.2 eV gave ZnO the wrong strongest line. They grow fast as a gap narrows, so any error in the gap shows in them, and a laser of 2.33 eV that is near the real gap, or above it, gives other strengths, by resonance."]}, "run_times": {"this_property": ["r²SCAN+rVV10 finite-difference Γ-point phonons with their ground state (8 atoms, 200 k-points): 99 s on 16 vCPUs (AMD EPYC).", "r²SCAN DFPT permittivity and Born charges with their ground state (8 atoms, 200 k-points, further k-points of its own for the field's response): 52 s on 16 vCPUs (AMD EPYC).", "r²SCAN DFPT Raman tensors and χ⁽²⁾ with their ground state (8 atoms, 4×4×4 k-mesh, 9×9×9 k-mesh for the density and further k-points of its own for the field's response): 18 min on 16 vCPUs (AMD EPYC).", "Together these used 5.5 vCPU-hours."]}}